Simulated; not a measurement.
{"formula": "InGaI2", "space_group": "R-3m", "property": "band gap", "method": {"name": "HSE06, without phonons or spin–orbit coupling, but for the values that name the coupling", "program": "dft", "known_error": "In our tests on 31 oxides and halides of Zn, Cd, Ga, In, Ge, Sn or Sb, HSE06's gap was nearly always narrower than the measured one, by 0.55 eV on average."}, "notes": ["The change that spin–orbit coupling makes to the gap is from HSE06 made self-consistent with it.", "Coordinates of k are in the reciprocal axes of the conventional cell."], "values": {"band_gap_eV": 1.57, "gap_type": "indirect", "valence_top_at": "Γ", "conduction_bottom_at": "zone-boundary point k = (0, 0.5, 1)", "least_direct_gap_eV": 1.63, "least_direct_gap_at": "zone-boundary point k = (0, 0.5, 1)", "band_gap_with_spin_orbit_eV": 1.51, "least_direct_gap_with_spin_orbit_eV": 1.57}, "structure": {"cell": {"a": 4.696, "c": 23.477}, "sites": [["In", "3a", 0, 0, 0], ["Ga", "3b", 0, 0, 0.5], ["I", "6c", 0, 0, 0.2443]], "relaxed_in": "r²SCAN+rVV10", "starting_structure": "a calculated one from the Alexandria database"}, "ground_state": {"method": "r²SCAN+rVV10", "program": "dft", "energy_above_hull_meV_per_atom": 106, "band_gap_eV": 1.25, "band_gap_with_spin_orbit_eV": 1.2, "magnetic_order": "none"}, "run_times": {"this_property": ["HSE06 single point, 2 runs (4 atoms): 7 s (36 k-points) and 15 s (108 k-points) on 16 vCPUs (Intel Xeon).", "HSE06+SOC single point (4 atoms, 36 k-points): 33 s on 16 vCPUs (Intel Xeon).", "Together these used 15 vCPU-minutes."]}}